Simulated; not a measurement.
{"material": "amorphous Ta₀.₆Hf₀.₄O₂.₃ on monolayer WS₂", "family": "amorphous insulators on monolayer channels", "design": {"channel": "WS2", "host": "Ta", "guest": "Hf", "share": 0.4, "nitrogen": 0}, "what": "one periodic stack of amorphous Ta₀.₆Hf₀.₄O₂.₃ and monolayer WS₂, with two interfaces", "formula": "Hf13Ta20W12H8O80S24", "method": "A stack is periodic, with one perfect trigonal prismatic sheet of 12 formula units between the two faces of a film of the insulator. The film was melted and quenched alone by the learned potential PET-MAD, with every mass set to 25 u, and four hydrogens on each face, which extra anions balance (two H₂O in an oxide). Restraints kept it within 21 Å, the anions apart, and each hydrogen on an anion near its face. That potential, with D3's dispersion, laid the sheet on the film and set the stack's height. Then r²SCAN+rVV10 relaxed its atoms for up to about eight steps at Γ, and r²SCAN at one other k-point lined up the sheet and the film's middle by the potentials at their atoms. The insulator's edges are medians over 6 cells of the glass alone, which PET-MAD quenched and r²SCAN relaxed. They are from PBE0 with 1/ε∞ of exact exchange, in one snapshot of PET-MAD's zero-point and 300 K vibrations. The sheet is cut from the 2H crystal, as r²SCAN+rVV10 relaxes that. Its edges are the free sheet's in HSE06, each moved as spin–orbit coupling moves r²SCAN's. The code is our DFT code, but for the crystal, the spin–orbit shifts and the glass's ε∞, which are VASP's.", "check_against_measurements": {"summary": "This method failed its check, against 20 barriers for holes by photoemission on MoS₂ and WS₂ of one or more layers. A change of insulator was 1.31 eV off (root mean square), where 0.5 was allowed and predicting no change gives 1.28. The values were 1.0 eV off, and the worst, one each of TiO₂ and ZnO, 2.5 eV. Three changes of channel on silica were 0.95 eV off, against 0.57. Six conduction edges by internal photoemission were from 0.4 eV too low to 1.4 eV too high. These figures are from before hydrogen was tethered to the anions in the melt. The channel's gap, which the barrier for electrons subtracts, is unchecked, as are the density, the permittivity and the bonds.", "properties": {}}, "caveats": ["The barriers rest on the dipoles of the film's faces, which the potential and the assumed amount of hydrogen set, and the standard errors leave that out. The potential feels no long-range field, and nothing keeps a film unpolarised. So a stack's barriers are for the film's middle, between faces whose own can differ by 2 eV. An insulator that is grown on a sheet may meet it quite differently, and its screening of the sheet's gap isn't included.", "A stack has a gap if r²SCAN gives it over 0.3 eV at its one k-point. The others are averaged in, and the mean is unsound if they are the majority.", "By our own rule, a cell is partly crystallised if its cations' strongest Bragg peak is over half a perfect crystal's. Glassy ones have 0.15 to 0.4 of it, and some lie between.", "The hybrid's gaps of these glasses can miss those of real films by about 2 eV either way. Silica's is 9.9 eV against a measured 8.9 (Afanas'ev and Stesmans, 2000).", "The quick quench leaves defects in some films, such as molecules of water, or silicon with under four anions."], "this_stack": {"electron_barrier_ev": 0.698, "hole_barrier_ev": 2.843, "r2scan_gap_at_one_k_point_ev": 2.255}, "mean_of_all_stacks": {"electron_barrier_ev": 1.111, "hole_barrier_ev": 2.431, "percent_with_a_gap": 100.0}, "partly_crystallised": false, "strongest_bragg_peak_of_the_cations": 0.26, "closest_pair_across_without_hydrogen": {"atoms": "S–O", "angstrom": 2.82}, "hydrogens_on_no_anion": 0, "oxygens_with_two_or_more_hydrogens": 0, "quench_ps": 13.8, "structure_from_learned_potential": {"lattice_angstrom": [[10.97, 0.0, 0.0], [-5.485, 9.5, 0.0], [0.0, 0.0, 25.253]], "sites_fractional": [["W", 0.1431, 0.6587, 0.053], ["S", 0.8094, 0.325, 0.992], ["S", 0.8102, 0.3258, 0.1159], ["W", 0.3103, 0.9919, 0.0541], ["S", 0.9765, 0.6598, 0.9912], ["S", 0.9776, 0.6597, 0.1153], ["W", 0.1423, 0.1583, 0.0546], ["S", 0.8101, 0.8257, 0.9921], ["S", 0.8097, 0.8249, 0.1158], ["W", 0.3081, 0.4906, 0.053], ["S", 0.9764, 0.1577, 0.9924], ["S", 0.9759, 0.159, 0.1163], ["W", 0.4764, 0.8254, 0.0531], ["S", 0.1422, 0.4911, 0.9911], ["S", 0.1435, 0.4928, 0.1151], ["W", 0.4763, 0.325, 0.0543], ["S", 0.1445, 0.9931, 0.9924], ["S", 0.1434, 0.9915, 0.116], ["W", 0.6436, 0.6594, 0.0538], ["S", 0.3081, 0.3232, 0.9929], ["S", 0.3103, 0.3268, 0.1159], ["W", 0.8099, 0.9919, 0.0543], ["S", 0.4768, 0.658, 0.9912], ["S", 0.4739, 0.6572, 0.1136], ["W", 0.6436, 0.1587, 0.0543], ["S", 0.3106, 0.8264, 0.9916], ["S", 0.31, 0.8245, 0.1153], ["W", 0.8111, 0.4923, 0.0539], ["S", 0.4767, 0.1587, 0.9927], ["S", 0.4766, 0.1588, 0.1161], ["W", 0.9769, 0.8258, 0.0537], ["S", 0.6443, 0.493, 0.993], ["S", 0.6436, 0.4931, 0.1157], ["W", 0.976, 0.3248, 0.0538], ["S", 0.644, 0.9926, 0.992], ["S", 0.6419, 0.9904, 0.1159], ["O", 0.0879, 0.8271, 0.5123], ["O", 0.2662, 0.1251, 0.8456], ["Ta", 0.6546, 0.6836, 0.4284], ["O", 0.6392, 0.5169, 0.2697], ["O", 0.7278, 0.3134, 0.2983], ["Ta", 0.0659, 0.3634, 0.6545], ["O", 0.5187, 0.9604, 0.3796], ["Hf", 0.0105, 0.4967, 0.7799], ["O", 0.4705, 0.6698, 0.45], ["O", 0.7907, 0.781, 0.4962], ["Ta", 0.6418, 0.1739, 0.7503], ["O", 0.517, 0.4875, 0.7084], ["Ta", 0.8823, 0.3005, 0.3236], ["O", 0.3657, 0.4695, 0.2851], ["O", 0.384, 0.2916, 0.6162], ["O", 0.624, 0.2267, 0.6821], ["O", 0.1002, 0.2464, 0.6028], ["O", 0.8989, 0.621, 0.4623], ["Hf", 0.0072, 0.5965, 0.4021], ["O", 0.7195, 0.8184, 0.3061], ["Ta", 0.7515, 0.8638, 0.5701], ["O", 0.9577, 0.6109, 0.575], ["O", 0.5575, 0.7075, 0.218], ["O", 0.6082, 0.4791, 0.8115], ["O", 0.2159, 0.8399, 0.8684], ["Hf", 0.2444, 0.5531, 0.3192], ["O", 0.6344, 0.0854, 0.4768], ["O", 0.9131, 0.4284, 0.6654], ["Ta", 0.9625, 0.8099, 0.7278], ["Ta", 0.8357, 0.0099, 0.7103], ["O", 0.0548, 0.0411, 0.4624], ["O", 0.4552, 0.7161, 0.3217], ["Ta", 0.4346, 0.2658, 0.4189], ["O", 0.072, 0.2167, 0.8646], ["O", 0.9439, 0.0526, 0.7747], ["Ta", 0.6374, 0.9338, 0.3279], ["O", 0.2684, 0.0021, 0.6423], ["O", 0.5056, 0.6557, 0.7731], ["Ta", 0.8595, 0.5531, 0.6469], ["Hf", 0.0267, 0.7522, 0.8394], ["Ta", 0.5334, 0.885, 0.4583], ["O", 0.9182, 0.1958, 0.6807], ["O", 0.1137, 0.5679, 0.4657], ["Hf", 0.0527, 0.1512, 0.5259], ["Ta", 0.9873, 0.8513, 0.4521], ["O", 0.4667, 0.3518, 0.8991], ["O", 0.1237, 0.0447, 0.5736], ["O", 0.0501, 0.4096, 0.2865], ["O", 0.4411, 0.2901, 0.3344], ["O", 0.8416, 0.7276, 0.7964], ["O", 0.8506, 0.0411, 0.5369], ["Hf", 0.2682, 0.4883, 0.4576], ["O", 0.5423, 0.2093, 0.8047], ["Ta", 0.1195, 0.5985, 0.5401], ["O", 0.2082, 0.4586, 0.3834], ["O", 0.4466, 0.0173, 0.7299], ["Hf", 0.419, 0.7232, 0.5931], ["O", 0.5459, 0.1253, 0.587], ["O", 0.8417, 0.7846, 0.4], ["O", 0.8206, 0.111, 0.3334], ["O", 0.4677, 0.8821, 0.6432], ["O", 0.775, 0.8072, 0.7179], ["Ta", 0.6539, 0.6196, 0.7624], ["Ta", 0.4367, 0.2939, 0.8279], ["O", 0.3647, 0.566, 0.6484], ["O", 0.3499, 0.8421, 0.4528], ["O", 0.8247, 0.322, 0.7704], ["O", 0.3429, 0.989, 0.3046], ["Ta", 0.0702, 0.0605, 0.8311], ["O", 0.7595, 0.9407, 0.6364], ["O", 0.3434, 0.3597, 0.4383], ["O", 0.6727, 0.8743, 0.414], ["Hf", 0.1941, 0.1554, 0.6438], ["O", 0.1995, 0.5059, 0.8062], ["O", 0.1411, 0.4954, 0.7139], ["O", 0.0208, 0.9855, 0.6854], ["Hf", 0.0945, 0.8524, 0.5893], ["O", 0.2976, 0.595, 0.5342], ["O", 0.5837, 0.9715, 0.2675], ["Hf", 0.324, 0.4923, 0.7389], ["Hf", 0.3065, 0.9021, 0.3756], ["O", 0.1862, 0.6856, 0.3514], ["O", 0.0672, 0.4529, 0.588], ["O", 0.3189, 0.0789, 0.405], ["O", 0.5808, 0.6699, 0.586], ["O", 0.9838, 0.5562, 0.8502], ["O", 0.0983, 0.8196, 0.4027], ["O", 0.0978, 0.9294, 0.7795], ["Ta", 0.4544, 0.0396, 0.6564], ["O", 0.6897, 0.4968, 0.6059], ["Ta", 0.6049, 0.2044, 0.5209], ["O", 0.8711, 0.7858, 0.587], ["Hf", 0.5023, 0.488, 0.6314], ["Hf", 0.7754, 0.5856, 0.5257], ["O", 0.5953, 0.5682, 0.3652], ["O", 0.3302, 0.3508, 0.7879], ["O", 0.2376, 0.7636, 0.5806], ["Ta", 0.6755, 0.4405, 0.3331], ["O", 0.9869, 0.9102, 0.8751], ["O", 0.1136, 0.3307, 0.4947], ["O", 0.4596, 0.2193, 0.4918], ["O", 0.5692, 0.856, 0.5351], ["O", 0.0377, 0.6852, 0.761], ["O", 0.7884, 0.5879, 0.71], ["O", 0.7538, 0.3844, 0.5228], ["O", 0.6927, 0.0289, 0.7435], ["O", 0.2011, 0.3101, 0.693], ["O", 0.9215, 0.3823, 0.3883], ["O", 0.6129, 0.5311, 0.477], ["O", 0.019, 0.7432, 0.6631], ["O", 0.8601, 0.5703, 0.3467], ["Ta", 0.5709, 0.6426, 0.2857], ["O", 0.6313, 0.3493, 0.4021], ["H", 0.4058, 0.1968, 0.3185], ["H", 0.4141, 0.9925, 0.2809], ["H", 0.3647, 0.3843, 0.2976], ["H", 0.5735, 0.8024, 0.214], ["H", 0.5498, 0.4364, 0.9107], ["H", 0.2425, 0.5533, 0.8389], ["H", 0.1179, 0.3126, 0.8521], ["H", 0.279, 0.94, 0.8667]]}, "structure_after_r2scan": {"lattice_angstrom": [[10.97, 0.0, 0.0], [-5.485, 9.5, 0.0], [0.0, 0.0, 25.253]], "sites_fractional": [["W", 0.1102, 0.6529, 0.0562], ["S", 0.7762, 0.3192, 0.9946], ["S", 0.7768, 0.3191, 0.1192], ["W", 0.2769, 0.986, 0.0568], ["S", 0.9433, 0.6531, 0.9942], ["S", 0.9444, 0.6532, 0.1188], ["W", 0.1094, 0.1522, 0.0571], ["S", 0.7768, 0.8197, 0.9945], ["S", 0.7769, 0.8194, 0.1188], ["W", 0.2753, 0.4849, 0.0559], ["S", 0.943, 0.1521, 0.9947], ["S", 0.9426, 0.1525, 0.1191], ["W", 0.4426, 0.8191, 0.0559], ["S", 0.1087, 0.4851, 0.9939], ["S", 0.11, 0.4861, 0.1184], ["W", 0.4428, 0.3191, 0.0569], ["S", 0.1105, 0.9864, 0.9948], ["S", 0.11, 0.9855, 0.1191], ["W", 0.6098, 0.6536, 0.0568], ["S", 0.275, 0.3172, 0.9948], ["S", 0.2762, 0.3198, 0.119], ["W", 0.7765, 0.9858, 0.0567], ["S", 0.443, 0.652, 0.9937], ["S", 0.44, 0.6512, 0.1172], ["W", 0.6099, 0.1527, 0.0569], ["S", 0.2764, 0.82, 0.9941], ["S", 0.2769, 0.8188, 0.1186], ["W", 0.7777, 0.4862, 0.0571], ["S", 0.4434, 0.153, 0.9947], ["S", 0.4433, 0.1527, 0.1191], ["W", 0.9434, 0.8195, 0.0567], ["S", 0.6116, 0.4873, 0.9959], ["S", 0.6101, 0.4868, 0.1191], ["W", 0.9427, 0.3189, 0.0566], ["S", 0.6104, 0.9867, 0.9944], ["S", 0.6089, 0.9846, 0.1187], ["O", 0.1086, 0.8116, 0.5138], ["O", 0.2712, 0.1299, 0.8413], ["Ta", 0.6715, 0.6817, 0.4278], ["O", 0.6592, 0.5191, 0.2692], ["O", 0.7438, 0.312, 0.2975], ["Ta", 0.0664, 0.3662, 0.6512], ["O", 0.534, 0.9594, 0.3791], ["Hf", 0.0186, 0.502, 0.7776], ["O", 0.4903, 0.6668, 0.453], ["O", 0.8015, 0.7622, 0.4974], ["Ta", 0.646, 0.1794, 0.7518], ["O", 0.5262, 0.4886, 0.7064], ["Ta", 0.8973, 0.2967, 0.3227], ["O", 0.3816, 0.4684, 0.2883], ["O", 0.3884, 0.3003, 0.6137], ["O", 0.6249, 0.2265, 0.6826], ["O", 0.0874, 0.2328, 0.6022], ["O", 0.9148, 0.6101, 0.4602], ["Hf", 0.033, 0.5916, 0.3988], ["O", 0.7354, 0.8175, 0.3048], ["Ta", 0.7639, 0.8673, 0.5718], ["O", 0.962, 0.6142, 0.574], ["O", 0.5621, 0.7048, 0.2188], ["O", 0.6117, 0.4912, 0.8122], ["O", 0.2278, 0.8432, 0.8591], ["Hf", 0.262, 0.557, 0.3178], ["O", 0.6322, 0.0794, 0.4754], ["O", 0.9133, 0.4269, 0.6614], ["Ta", 0.9689, 0.8148, 0.726], ["Ta", 0.8422, 0.0182, 0.7112], ["O", 0.0686, 0.0274, 0.4645], ["O", 0.4739, 0.7157, 0.3235], ["Ta", 0.4503, 0.2727, 0.4173], ["O", 0.0702, 0.2072, 0.87], ["O", 0.9526, 0.0623, 0.7747], ["Ta", 0.6511, 0.9305, 0.3268], ["O", 0.2726, 0.0071, 0.6465], ["O", 0.5127, 0.6636, 0.7674], ["Ta", 0.8664, 0.5576, 0.6445], ["Hf", 0.0328, 0.7538, 0.8372], ["Ta", 0.5442, 0.8802, 0.4569], ["O", 0.921, 0.2024, 0.6818], ["O", 0.1256, 0.5628, 0.466], ["Hf", 0.0629, 0.1448, 0.5251], ["Ta", 0.0011, 0.8385, 0.4537], ["O", 0.4455, 0.3657, 0.897], ["O", 0.1522, 0.0552, 0.5705], ["O", 0.0675, 0.4101, 0.2874], ["O", 0.4593, 0.2921, 0.3323], ["O", 0.8493, 0.7306, 0.7939], ["O", 0.858, 0.0337, 0.5313], ["Hf", 0.2841, 0.4954, 0.4587], ["O", 0.5501, 0.2237, 0.8049], ["Ta", 0.1329, 0.6165, 0.5385], ["O", 0.2153, 0.4791, 0.3853], ["O", 0.4511, 0.0198, 0.7332], ["Hf", 0.4308, 0.7336, 0.5934], ["O", 0.5377, 0.1152, 0.5873], ["O", 0.8599, 0.7834, 0.4008], ["O", 0.8338, 0.1068, 0.3325], ["O", 0.4768, 0.8845, 0.6473], ["O", 0.7827, 0.8151, 0.7175], ["Ta", 0.6597, 0.6243, 0.7597], ["Ta", 0.4394, 0.3056, 0.827], ["O", 0.3783, 0.5747, 0.6479], ["O", 0.3581, 0.8272, 0.4486], ["O", 0.8307, 0.329, 0.7684], ["O", 0.3657, 0.998, 0.3036], ["Ta", 0.0745, 0.0611, 0.8316], ["O", 0.7665, 0.9503, 0.6359], ["O", 0.3559, 0.3682, 0.4286], ["O", 0.6858, 0.8698, 0.4136], ["Hf", 0.2004, 0.1621, 0.6427], ["O", 0.2111, 0.5177, 0.8019], ["O", 0.1447, 0.501, 0.7096], ["O", 0.0268, 0.993, 0.6846], ["Hf", 0.1088, 0.861, 0.5906], ["O", 0.3092, 0.6082, 0.5335], ["O", 0.596, 0.9661, 0.2664], ["Hf", 0.3302, 0.5014, 0.7349], ["Hf", 0.3239, 0.9073, 0.3738], ["O", 0.2035, 0.6947, 0.3453], ["O", 0.0798, 0.4636, 0.5853], ["O", 0.3375, 0.0831, 0.4042], ["O", 0.5928, 0.6787, 0.5863], ["O", 0.9922, 0.5585, 0.8479], ["O", 0.1168, 0.8153, 0.4044], ["O", 0.1011, 0.9323, 0.7779], ["Ta", 0.457, 0.0387, 0.6596], ["O", 0.6986, 0.5046, 0.6023], ["Ta", 0.6016, 0.1927, 0.5215], ["O", 0.8991, 0.8169, 0.5903], ["Hf", 0.5119, 0.4945, 0.6299], ["Hf", 0.7789, 0.5606, 0.5198], ["O", 0.6159, 0.5696, 0.3642], ["O", 0.3355, 0.3562, 0.7829], ["O", 0.2506, 0.7713, 0.5846], ["Ta", 0.696, 0.4412, 0.3322], ["O", 0.9933, 0.9071, 0.8741], ["O", 0.148, 0.3293, 0.4965], ["O", 0.4676, 0.2251, 0.4915], ["O", 0.5756, 0.8595, 0.5345], ["O", 0.0441, 0.6883, 0.7585], ["O", 0.7944, 0.5944, 0.7073], ["O", 0.7601, 0.3671, 0.5243], ["O", 0.6989, 0.0348, 0.7455], ["O", 0.2071, 0.3195, 0.6885], ["O", 0.9307, 0.375, 0.3881], ["O", 0.6203, 0.5149, 0.4714], ["O", 0.027, 0.7458, 0.662], ["O", 0.881, 0.5707, 0.3464], ["Ta", 0.5872, 0.6409, 0.2847], ["O", 0.6471, 0.3487, 0.4006], ["H", 0.425, 0.1988, 0.3164], ["H", 0.4327, 0.998, 0.2786], ["H", 0.383, 0.3833, 0.3001], ["H", 0.5763, 0.7998, 0.2164], ["H", 0.5288, 0.4398, 0.9141], ["H", 0.2555, 0.5609, 0.835], ["H", 0.1095, 0.3072, 0.8671], ["H", 0.2961, 0.9418, 0.856]]}, "definitions": "The barrier for holes is the channel's valence edge less the insulator's, and that for electrons is the insulator's conduction edge less the channel's. By our own rule, the glass's valence edge passes over one filled level for every 20 anions, which in oxides usually puts it 0.2 to 0.7 eV under the highest, and with nitrogen can put it further. Its conduction edge passes over up to as many empty levels that are spread over fewer than ten atoms.", "run_times": ["r²SCAN and HSE06 on the channel in our DFT code, 2 runs (3 to 12 atoms): 22 to 28 s each on 16 vCPUs (AMD EPYC, Intel Xeon).", "melt, quench and vibrations of the glass with PET-MAD, 6 runs (99 atoms): 2,014 to 2,420 s each on 4 vCPUs (AMD EPYC).", "r²SCAN relaxation of the glass in our DFT code, 6 runs (99 atoms): 110 to 450 s each on 16 vCPUs (AMD EPYC, Intel Xeon).", "levels of the glass in our DFT code, once with HSE06 and twice with dielectric-dependent PBE0, 6 runs (99 atoms): 310 to 580 s each on 16 vCPUs (AMD EPYC, Intel Xeon).", "melt and quench of the film with PET-MAD, 16 runs (121 atoms): 1,759 to 2,041 s each on 4 vCPUs (AMD EPYC).", "relaxation of the sheet on the film with PET-MAD and D3, 16 runs (157 atoms): 430 to 992 s each on 4 vCPUs (AMD EPYC).", "r²SCAN+rVV10 relaxation of the stack in our DFT code, 16 runs (157 atoms): 80 to 158 s each on 16 vCPUs (AMD EPYC, Intel Xeon)."]}